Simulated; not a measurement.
{"formula": "Cu6AgGa", "space_group": "P-6m2", "property": "Bader charges", "method": {"name": "r²SCAN, with Bader's analysis of the density", "program": "our DFT code", "known_error": "In our tests on over 100 crystals, our DFT code's and VASP's mean charges of an element differed by 0.01 e in the median, and by about 0.3 e at most, in perchlorates, where our DFT code's match a calculation with all the electrons."}, "notes": ["A Bader charge is not an oxidation state: in a salt it's usually smaller, and in an alloy it also counts how the atoms share the space.", "Our own script averages the atoms' charges, and gives any maximum of the density on a bond between two like atoms of a non-metal or metalloid to those atoms.", "Electrons between the atoms, as in an electride, count as an atom's unless the density has a maximum there."], "values": {"mean_charges_e": {"Cu": 0.0, "Ag": -0.18, "Ga": 0.21}, "mean_basin_volumes_Å3": {"Cu": 11.9, "Ag": 15.4, "Ga": 13.4}}, "structure": {"cell": {"a": 5.228, "c": 4.244}, "sites": [["Cu", "3j", 0.5016, 0.4984, 0], ["Cu", "3k", 0.827, 0.173, 0.5], ["Ag", "1a", 0, 0, 0], ["Ga", "1d", "1/3", "2/3", 0.5]], "relaxed_in": "r²SCAN", "starting_structure": "a calculated one from the Alexandria database"}, "ground_state": {"method": "r²SCAN", "program": "our DFT code", "energy_above_hull_meV_per_atom": 51, "magnetic_order": "none"}, "run_times": {"this_property": ["Our DFT code, r²SCAN single point with Bader charges (8 atoms, 1,200 k-points): 45 s on 4 vCPUs (AMD EPYC)."]}}